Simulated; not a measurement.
{"material": "amorphous SiO₂/largely crystalline HfO₂ with an oxide layer of 75% Be and 25% Y", "family": "dipole layers between amorphous silica and largely crystalline hafnia", "design": {"dopant": "Be", "codopant": "Y", "share": 25}, "added_cations_1e14_per_cm2": {"Be": 5.44, "Y": 1.81}, "method": "Learned potentials made this structure. NEP89 quenched the two films, and PET-MAD relaxed them, and then, with every mass set to 25 u, melted the middle of the stack at 5000 K, held it at 3200 K for 4.5 ps, cooled it to 1400 K in 9 ps and then to 100 K, and relaxed it. r²SCAN at 500 eV (PAW, Γ point, dipole correction) then relaxed it for up to 12 steps, towards 0.12 eV/Å. Atoms tagged 0 stayed where the potentials put them, and those tagged 2 moved as one body. The undoped stacks' and crystalline oxides' values were calculated beforehand in the DFT code, with the same PAW files. A threshold shift is the vacuum step of a blank, which is the same stack with a layer of HfO₂, less this stack's.", "check_against_measurements": "This method missed its check: for six elements, differences between mean shifts were 0.32 V off, where 0.25 was allowed and predicting no change gives 0.44. That supports a large change's direction, and not its size. The other quantities are unchecked. No measured shift was compared for Be. Measured with Y alone, in other stacks: −0.14 V for 0.1 nm of its oxide, and −0.22 V for 0.7 nm (Zheng et al., IEEE Transactions on Electron Devices, 2022).", "limits": "There is no silicon channel, gate metal or fixed charge, and the layer was put at the interface by hand. The potentials have no explicit long-range electrostatics. PET-MAD's energies favour large dipoles more than r²SCAN's do, so it probably exaggerates differences between layers. The slab's free faces can set its gap. The melt's height is fixed by an assumed volume for each oxide, which the added thickness mostly repeats.", "note": "This is one small glass. Its step scatters from glass to glass by 0.6 to 1.2 V, depending on the layer, so only the mean of many is a prediction. A state's shares are as the DFT code divides it among the atoms, and another division would give other shares.", "zero_of_the_shifts": "The blank only adds HfO₂ to HfO₂, which should shift nothing, yet its vacuum step lies 0.26 ± 0.05 V from that of the stack with no layer, for an unknown cause. So the zero of these shifts is unsure by about that much, and those from the blank were mostly more negative than the measured ones. This layer's mean shift is negative from the blank and positive from the stack with no layer, so the calculation doesn't show which way it moves a threshold.", "threshold_shift_of_all_cells_V": {"mean": -0.084, "standard_error": 0.073, "cells": 128, "mean_from_the_stack_with_no_layer": 0.18}, "r2SCAN": {"vacuum_step_hafnia_less_silica_eV": -0.564, "slab_gap_eV": 4.526, "highest_filled_state_shares": {"O": 0.95, "Si": 0.0, "Hf": 0.05, "Y": 0.0, "Be": 0.0}, "lowest_empty_state_shares": {"O": 0.39, "Si": 0.0, "Hf": 0.61, "Y": 0.0, "Be": 0.0}, "threshold_shift_V": -1.131, "largest_force_left_eV_per_angstrom": 0.077, "dopants": {"Be": {"effective_coordination_number": 2.94, "oxygen_bond_angstrom": 1.543, "share_of_its_oxygens_on_Si": 0.47, "share_of_its_oxygens_on_Hf": 0.6}, "Y": {"effective_coordination_number": 5.02, "oxygen_bond_angstrom": 2.256, "share_of_its_oxygens_on_Si": 0.27, "share_of_its_oxygens_on_Hf": 0.82}}, "Si_O_Si_bridges": 44, "oxygens_on_one_Si": 8, "O_O_bonds": 0}, "structure_from_the_learned_potentials": {"cell_angstrom": [10.5, 10.5, 28.0], "elements": "O O O O O Si Si O O O O O O O Si O O Si O O O Si Si Si Si O O Si O O O Si O Si O O O O O O O Si O O O Si O Si O O Si Si O O Si O Si O O Si Si O O O Si O Si O O Si O Si O O O O Hf Hf O Hf Hf O O O O O O O O Hf O O Hf Hf O Hf O Hf Hf O O O Hf O Hf Hf O Hf O Hf O O O O Hf O Hf Hf O Hf O Hf O Hf O O O O O O O O O O O O O O O Hf Hf Hf O O Y O Be O Y O Be O O Be Be O Be O Be O O", "tags": "00010000110000011110000101110100111110010010011010111110110100111001111021121221221111122221212221111121122211212212122211121112221211222121211211111111111111111", "positions_angstrom": [[8.595, 2.858, 5.211], [7.49, 2.323, 7.522], [4.572, 2.184, 7.806], [4.739, 5.46, 12.309], [8.938, 7.068, 8.463], [7.246, 3.088, 6.113], [4.482, 1.883, 6.217], [7.182, 4.684, 6.395], [7.721, 1.175, 12.586], [4.868, 0.027, 9.193], [0.291, 10.341, 7.876], [3.583, 8.041, 5.76], [9.866, 8.601, 6.17], [5.073, 6.066, 6.324], [10.054, 2.414, 5.814], [10.182, 4.723, 11.549], [1.977, 5.81, 12.102], [4.905, 1.62, 9.288], [3.722, 2.134, 10.285], [5.875, 2.416, 5.533], [7.478, 7.368, 6.361], [3.532, 6.531, 6.364], [8.811, 2.454, 8.444], [5.936, 8.56, 11.127], [6.568, 6.095, 6.898], [8.856, 3.753, 9.397], [2.604, 9.764, 10.524], [3.632, 2.137, 11.908], [2.935, 6.519, 7.884], [3.353, 4.923, 10.028], [10.207, 0.818, 5.476], [3.209, 9.513, 6.347], [2.962, 3.558, 12.362], [10.016, 8.956, 11.708], [0.71, 9.832, 12.337], [2.592, 1.05, 12.457], [9.016, 1.151, 9.374], [2.65, 5.409, 5.55], [6.499, 6.269, 8.519], [6.298, 1.843, 10.151], [4.184, 0.282, 5.972], [2.167, 3.931, 6.091], [1.028, 5.888, 9.606], [8.343, 9.506, 7.989], [10.048, 2.59, 7.424], [7.672, 6.858, 9.467], [5.136, 1.916, 12.484], [9.527, 10.202, 8.886], [8.024, 5.869, 10.67], [0.786, 3.398, 5.388], [3.374, 5.028, 11.666], [2.315, 9.967, 12.123], [9.901, 9.341, 10.156], [4.606, 8.226, 10.22], [0.634, 6.023, 11.181], [2.064, 4.099, 7.725], [3.753, 9.396, 9.447], [3.026, 9.035, 13.179], [1.741, 9.798, 5.752], [8.686, 4.413, 10.858], [8.673, 8.107, 7.194], [3.147, 9.31, 7.95], [10.404, 7.37, 11.65], [6.094, 7.685, 12.485], [8.161, 10.316, 13.834], [3.262, 2.797, 5.686], [2.335, 5.307, 8.796], [7.197, 8.223, 10.171], [5.978, 10.102, 11.604], [6.344, 1.177, 11.663], [8.696, 9.274, 12.566], [0.245, 10.005, 6.286], [3.936, 2.743, 22.722], [4.855, 2.688, 19.072], [10.323, 5.746, 14.775], [1.494, 2.742, 22.782], [9.004, 0.765, 18.706], [2.644, 4.492, 22.357], [9.144, 7.992, 20.768], [1.127, 9.858, 17.298], [0.055, 6.241, 21.258], [9.185, 9.747, 22.718], [2.794, 6.448, 17.912], [1.998, 3.711, 18.595], [1.504, 9.96, 15.283], [7.67, 1.588, 17.479], [10.15, 0.927, 17.031], [9.184, 2.746, 22.721], [6.743, 2.744, 22.775], [2.643, 0.992, 22.356], [6.424, 0.994, 20.957], [5.187, 6.154, 19.109], [7.89, 4.494, 22.349], [3.652, 4.668, 18.564], [1.494, 9.74, 22.781], [0.057, 2.744, 21.252], [9.146, 1.0, 20.764], [1.005, 2.818, 17.179], [3.915, 0.827, 18.607], [8.695, 6.209, 16.969], [0.196, 8.033, 17.124], [8.064, 9.457, 18.11], [2.643, 7.991, 22.358], [7.775, 3.569, 11.819], [1.273, 6.401, 16.383], [5.305, 6.244, 21.248], [6.42, 4.494, 20.958], [7.89, 7.993, 22.35], [7.344, 0.818, 14.98], [8.442, 5.21, 15.288], [3.896, 0.994, 20.77], [5.159, 9.769, 19.129], [6.744, 6.244, 22.774], [3.937, 9.746, 22.728], [9.143, 7.749, 18.55], [3.895, 7.998, 20.771], [4.211, 7.954, 18.416], [7.893, 0.994, 22.348], [1.172, 0.993, 20.966], [0.059, 9.742, 21.251], [10.415, 6.13, 19.088], [9.067, 4.646, 18.611], [2.8, 9.386, 18.221], [5.306, 2.744, 21.249], [7.39, 9.001, 14.57], [4.578, 4.24, 16.911], [10.03, 2.711, 19.052], [1.17, 4.494, 20.971], [1.496, 6.241, 22.789], [3.939, 6.244, 22.725], [9.159, 3.281, 14.004], [6.744, 9.745, 22.776], [5.243, 8.211, 16.853], [5.03, 1.087, 16.967], [9.141, 4.5, 20.765], [3.892, 4.498, 20.768], [9.185, 6.243, 22.729], [7.254, 3.546, 15.671], [1.172, 7.988, 20.969], [8.838, 2.024, 15.669], [5.305, 9.745, 21.252], [6.002, 2.932, 17.163], [9.619, 3.74, 16.758], [6.421, 7.995, 20.959], [0.872, 4.007, 13.98], [7.824, 6.376, 19.25], [7.084, 7.761, 13.748], [2.151, 1.209, 17.679], [6.499, 9.909, 16.604], [9.601, 0.416, 14.373], [6.62, 5.585, 18.85], [2.286, 7.435, 15.218], [7.089, 4.186, 18.377], [0.614, 0.602, 14.721], [2.333, 8.792, 14.534], [10.424, 9.755, 19.105], [5.917, 6.167, 12.918], [1.701, 4.405, 16.002], [8.25, 2.688, 12.905], [7.112, 6.206, 14.048], [0.791, 2.115, 15.103]]}, "structure_after_r2SCAN": {"cell_angstrom": [10.5, 10.5, 28.0], "elements": "O O O O O Si Si O O O O O O O Si O O Si O O O Si Si Si Si O O Si O O O Si O Si O O O O O O O Si O O O Si O Si O O Si Si O O Si O Si O O Si Si O O O Si O Si O O Si O Si O O O O Hf Hf O Hf Hf O O O O O O O O Hf O O Hf Hf O Hf O Hf Hf O O O Hf O Hf Hf O Hf O Hf O O O O Hf O Hf Hf O Hf O Hf O Hf O O O O O O O O O O O O O O O Hf Hf Hf O O Y O Be O Y O Be O O Be Be O Be O Be O O", "tags": "00010000110000011110000101110100111110010010011010111110110100111001111021121221221111122221212221111121122211212212122211121112221211222121211211111111111111111", "positions_angstrom": [[8.595, 2.858, 5.211], [7.49, 2.323, 7.522], [4.572, 2.184, 7.806], [4.751, 5.269, 12.235], [8.938, 7.068, 8.463], [7.246, 3.088, 6.113], [4.482, 1.883, 6.217], [7.182, 4.684, 6.395], [7.735, 1.098, 12.423], [4.877, -0.027, 9.174], [0.291, 10.341, 7.876], [3.583, 8.041, 5.76], [9.866, 8.601, 6.17], [5.073, 6.066, 6.324], [10.054, 2.414, 5.814], [10.185, 4.683, 11.5], [1.999, 5.74, 12.067], [4.886, 1.569, 9.27], [3.684, 2.04, 10.264], [5.875, 2.416, 5.533], [7.478, 7.368, 6.361], [3.532, 6.531, 6.364], [8.811, 2.454, 8.444], [5.888, 8.488, 11.114], [6.568, 6.095, 6.898], [8.831, 3.772, 9.364], [2.567, 9.733, 10.475], [3.618, 2.039, 11.888], [2.935, 6.519, 7.884], [3.347, 4.85, 9.991], [10.207, 0.818, 5.476], [3.209, 9.513, 6.347], [2.901, 3.45, 12.308], [10.006, 8.896, 11.653], [0.662, 9.828, 12.285], [2.624, 0.928, 12.465], [9.027, 1.153, 9.378], [2.65, 5.409, 5.55], [6.499, 6.269, 8.519], [6.273, 1.783, 10.127], [4.184, 0.282, 5.972], [2.167, 3.931, 6.091], [1.032, 5.89, 9.591], [8.343, 9.506, 7.989], [10.048, 2.59, 7.424], [7.669, 6.868, 9.462], [5.124, 1.861, 12.456], [9.527, 10.202, 8.886], [8.04, 5.891, 10.666], [0.786, 3.398, 5.388], [3.356, 4.918, 11.627], [2.281, 9.875, 12.077], [9.91, 9.28, 10.104], [4.563, 8.164, 10.199], [0.653, 5.977, 11.174], [2.064, 4.099, 7.725], [3.745, 9.359, 9.439], [2.958, 8.828, 13.041], [1.741, 9.798, 5.752], [8.676, 4.419, 10.835], [8.673, 8.107, 7.194], [3.147, 9.31, 7.95], [10.452, 7.333, 11.648], [6.054, 7.54, 12.417], [8.102, 10.072, 13.74], [3.262, 2.797, 5.686], [2.335, 5.307, 8.796], [7.151, 8.23, 10.134], [5.893, 10.019, 11.634], [6.312, 1.093, 11.628], [8.625, 9.148, 12.421], [0.245, 10.005, 6.286], [3.866, 2.446, 22.466], [4.837, 2.389, 18.816], [10.308, 5.489, 14.616], [1.424, 2.446, 22.527], [8.89, 0.452, 18.476], [2.574, 4.195, 22.101], [9.074, 7.695, 20.512], [1.04, 9.572, 17.101], [-0.015, 5.944, 21.002], [9.114, 9.45, 22.462], [2.694, 6.143, 17.738], [2.036, 3.227, 18.481], [1.41, 9.677, 15.091], [7.561, 1.31, 17.271], [10.053, 0.651, 16.842], [9.114, 2.449, 22.465], [6.672, 2.447, 22.519], [2.573, 0.695, 22.1], [6.354, 0.697, 20.701], [5.11, 5.857, 18.848], [7.82, 4.196, 22.094], [3.569, 4.361, 18.314], [1.424, 9.443, 22.525], [-0.013, 2.447, 20.996], [9.076, 0.703, 20.509], [0.921, 2.515, 17.051], [3.827, 0.558, 18.359], [8.589, 5.95, 16.746], [0.093, 7.756, 16.895], [7.965, 9.166, 17.899], [2.573, 7.694, 22.102], [7.748, 3.579, 11.778], [1.185, 6.149, 16.217], [5.235, 5.947, 20.992], [6.349, 4.197, 20.702], [7.82, 7.696, 22.094], [7.21, 0.567, 14.771], [8.422, 4.926, 15.089], [3.826, 0.697, 20.515], [5.089, 9.496, 18.847], [6.673, 5.948, 22.518], [3.866, 9.449, 22.472], [9.046, 7.455, 18.31], [3.825, 7.701, 20.515], [4.115, 7.659, 18.185], [7.823, 0.697, 22.092], [1.102, 0.696, 20.711], [-0.011, 9.444, 20.996], [10.337, 5.828, 18.816], [8.956, 4.358, 18.39], [2.701, 9.083, 18.025], [5.236, 2.447, 20.993], [7.441, 8.72, 14.495], [4.453, 3.928, 16.635], [9.962, 2.433, 18.81], [1.1, 4.198, 20.715], [1.426, 5.944, 22.533], [3.869, 5.947, 22.469], [9.178, 3.052, 13.853], [6.674, 9.448, 22.52], [5.136, 7.904, 16.607], [4.915, 0.811, 16.704], [9.071, 4.203, 20.51], [3.822, 4.201, 20.512], [9.114, 5.946, 22.474], [7.178, 3.265, 15.408], [1.102, 7.691, 20.713], [8.749, 1.769, 15.492], [5.235, 9.448, 20.996], [5.895, 2.65, 16.884], [9.526, 3.475, 16.54], [6.351, 7.698, 20.703], [0.883, 3.728, 13.893], [7.737, 6.079, 19.031], [7.053, 7.523, 13.675], [2.075, 0.879, 17.404], [6.367, 9.626, 16.435], [9.526, 0.183, 14.268], [6.536, 5.315, 18.569], [2.237, 7.172, 15.067], [6.991, 3.93, 18.07], [0.554, 0.347, 14.554], [2.262, 8.528, 14.386], [10.331, 9.462, 18.867], [5.925, 5.988, 12.797], [1.614, 4.131, 15.933], [8.244, 2.569, 12.746], [7.106, 5.978, 13.881], [0.768, 1.838, 14.958]]}, "run_times": ["melt and quench of 2 cells with the learned potential PET-MAD, 64 runs (161 atoms): 2,073 to 7,025 s each on 4 vCPUs (AMD EPYC, Intel Xeon).", "r²SCAN relaxation, 128 runs (161 atoms): 112 to 794 s each on 16 vCPUs (AMD EPYC, Intel Xeon).", "HSE06 single point, 4 runs (161 atoms): 350 to 705 s each on 16 vCPUs (AMD EPYC, Intel Xeon)."]}